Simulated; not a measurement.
{"title": "Selective deposition: MoCl₅ [molybdenum pentachloride] on a layer of the inhibitor SiMe₂(NMe₂)₂ [bis(dimethylamino)dimethylsilane] on bare TiN(100)", "layer": {"each_molecule_binds_by": "SiMe₂(NMe₂)₂ → SiC₄H₁₂N* + C₂H₆N*", "molecules_in_the_full_cell": 2, "molecules_per_nm2": 1.1, "note": "The layer is taken as given here, whether or not it would form and last at a process's temperature."}, "notation": "A star marks what is bound to the surface, and an inhibitor's group is written as its formula in square brackets.", "series": [{"series": "Selective deposition: MoCl₅ [molybdenum pentachloride] on a layer of SiMe₂(NMe₂)₂ [bis(dimethylamino)dimethylsilane] on each surface", "what_changes": "the surface"}, {"series": "Selective deposition: each precursor on a layer of SiMe₂(NMe₂)₂ [bis(dimethylamino)dimethylsilane] on bare TiN(100)", "what_changes": "the precursor"}, {"series": "Selective deposition: MoCl₅ [molybdenum pentachloride] on a layer of each inhibitor on bare TiN(100)", "what_changes": "the inhibitor"}], "method": {"slab": "The slab was cut from the bulk crystal, with 4 atomic layers. The lowest 2 are held at the bulk's places. Its pattern was then repeated in a wider cell. Learned potentials proposed the layer's packing. For this record DFT relaxed all but the 80 held atoms of the slab's 214 (Ti₈₀Si₂C₁₂H₃₆N₈₄), in a periodic cell of 13.36 by 13.36 Å at 90° (1.78 nm²) that is 25 Å high. Those atoms and that height are the full layer's.", "dft": "Plane-wave PAW DFT, with a cutoff of 510 eV (around which the plane waves fade out), a 2×2 mesh of k-points shifted from Γ by 0.5 and 0.5 of a step, Gaussian smearing of 0.2 eV and a dipole correction. Each gas is one molecule in a box, at the same cutoff. Structures were converged on r²SCAN+rVV10's own forces, to 0.05 eV/Å, or at worst 0.1, unless a doubt says otherwise, by our optimiser, in which a learned potential only chooses the next point. Each energy is then a single point with a search for lower electronic states, magnetic ones included. The values in optB88-vdW and rev-vdW-DF2 are such single points on r²SCAN+rVV10's structures, and not those methods' own minima or saddles.", "search": "The structures were proposed by the potential PET-MAD (PET-MAD-S 1.6, learned from r²SCAN without spin), with D3(BJ) added. For binding, the whole precursor was dropped on the layer from up to 28 starts, and the lowest were briefly annealed with the layer. A reaction's own start counts as bound too, unless the potential's way in to it has a hump that would hinder it. A lower start behind such a hump is noted, or listed as a reaction if it binds by over 1.8 eV. Each search's energies count from the lowest, in DFT, of a few forms of the layer alone, among them any lower one that it had itself made. These reactions were searched, unless a note says otherwise: the sort that is fastest on the clean face and up to two others, at the roomiest places that the layer leaves, and the likeliest of a few sorts of attack on the inhibitor. For each, the precursor was lowered into the layer from up to 28 starts, held with its bonds half made, and annealed. The lowest structures were climbed to saddles, or scanned along those bonds. Where the top was low, the precursor was also drawn back out by stages, to look for a higher point on its way in. DFT then converged the best path's top and its products, but didn't follow the path between them. A saddle has a negative curvature in DFT along the reacting bonds, and may have soft unstable motions besides. Where none was reached, the top is a structure that springs held, without the springs' energy, which can lie above or below the true saddle. Where the way in has a top too, the values are for the one whose free energy at 500 K is estimated to be higher, and each rate takes whichever is higher by its own method and temperature. A second learned potential also annealed some of the best structures, and its structure is used where DFT found that clearly lower. A lower pose or path, or another reaction altogether, may exist.", "warnings": "The optimiser's points go through the program's interface for dynamics, which can warn of a trajectory's energy whenever the search jumps to an unrelated structure. A real change of electronic state at a given structure shows against its single point, and is then listed as a doubt.", "states": "All of these are r²SCAN+rVV10's, unless a key names another method. An atom's number is its place in the cell, and a bonded neighbour is any atom within about 1.3 times the sum of the covalent radii, which at a saddle can be a mere contact. Energies count from the surface before the step, with any arriving gas far away. Atoms' moments are Hirshfeld's. The dipole is the whole cell's, and is positive where its positive end is on top. The room above a site is the mean distance to the inhibitors' nearest heavy atom from points 1.5, 3 and 4.5 Å above it, each counted up to 6 Å. Positions are those of the precursor and the atoms that hold it, with the vacuum along +z.", "rates": "Rates are by transition-state theory, from each named method's energies on r²SCAN+rVV10's structures, with a value for each temperature. The spread is the range of the methods' logarithms. rev-vdW-DF2 and optB88-vdW are close kin, so their agreement shows little. Gases are ideal, with their translation, rigid rotation, symmetry number and spin. Vibrations from the clean face are r²SCAN+rVV10's harmonic ones for the same sort of state without the inhibitor, so they leave out any entropy that crowding takes. Estimated vibrations come from a rule of ours, which turns a gas's rigid motions into soft vibrations and is fitted to calculated ones, so their prefactors are only typical ones. On 919 calculated states, most of them outside that fit, it misses the free energy's thermal part by 12% on average (about 13-fold in a rate at 280 °C), and by far more with bulky ligands, so it's shifted to match a like calculated state where there is one. Every site is taken to cover 0.2 nm², to match the calculated one, to ignore its neighbours and to trap each molecule that strikes it while it's empty. Desorption follows from that by detailed balance. “At once” marks a constant over kT/h, about 10¹³ s⁻¹, where this theory fails and no spread is given. A reaction's rate is how fast an unreacted site is converted for good, if that were its only reaction. A product can fall back until its by-product leaves, or until a further step uses it up, which is assumed to take a second. Only the time that a site spends unreacted is counted, so a rate can exceed that step's. The rate includes the wait for a molecule, so it can't exceed the collisions, and methods that all reach that limit may still differ on the barrier. Tunnelling, other conformers and a weakly bound molecule's free gliding are left out, so the spread isn't the whole error. These are single steps on an ideal face, and not rates of growth."}, "known_errors": ["This method's transition states missed our check against measurements: r²SCAN+rVV10 put 18 of 19, mostly of small molecules on silicon and metals, lower against the gas than experiments do, and was off by 0.38 eV on average (76% of their mean size, or 3.7 decades in a rate at 250 °C), and rev-vdW-DF2 by 0.30 eV (59%). A second check judged r²SCAN+rVV10's mean errors by pass marks that we fixed beforehand. Its measurements are mostly of small molecules, and its desorptions mostly of weakly bound ones, near 200 K. The 55 free-energy barriers to desorption from metals were 22% off, mostly too high, which passes, but is no better than guessing one value for all (rev-vdW-DF2 was 30% off, mostly too low, and misses). Without Au and Ag r²SCAN+rVV10's error is 32%, which would miss. The 31 on bare oxides and graphite were 18% off, which passes (rev-vdW-DF2 was 29% off, and misses). The 20 prefactors of desorption were 1.5 decades off, mostly too high, which only just passes, but is no better than guessing one value for all. The 16 free-energy barriers to a first reaction on metals were 26% off, mostly too low, which misses (rev-vdW-DF2 was 26% off, mostly too low, and misses). The 14 free-energy barriers to a layer's decomposition on metals were 51% off, mostly too high, which misses, and is no better than guessing one value for all (rev-vdW-DF2 was 50% off, and misses). The worst was four times too high, in a perfect layer that left its fragments no free site, and 3 more layers gave no value. The 10 chances that a precursor reacts at a collision were 4.2 decades off, too high in 8, which misses, and is no better than guessing one value for all (rev-vdW-DF2 was 4.0 decades off, too high in 8, and misses). About half of those references are our estimates from the dose that saturates a face, whereas the calculation is for its best site. The 12 chances that H₂ or CH₄ reacts at a collision with a metal were 1.6 decades off, too high in 12, which passes (rev-vdW-DF2 was 1.0 decades off, too high in 10, and passes). The 43 full layers' densities were 27% off, which misses. On metals the outcome was right for 42 of 43 molecules that react on heating, and 18 of 27 that leave whole, which misses. Another 5 of its slowest cases hadn't ended. No rate was checked for a precursor of Mo, Ru or Hf, on a native oxide, or for any precursor on a layer.", "The layer is one packing in a small periodic cell, on an ideal slab, and a missing molecule repeats in every cell. A real layer has a range of gaps, and boundaries and dirt, and can spread aside to make room. A co-reactant can also change it, as by hydrolysing a silane's remaining ligands. So these numbers don't say whether a real film grows. No barrier in a layer has been checked against a measurement.", "Forty cases on layers were searched again, from another seed and with twice the effort. In r²SCAN+rVV10, 76 bound states moved by 0.06 eV on average (5% of the binding), and three were lower by 0.2 to 0.9 eV. 126 reactions' tops moved by 0.15 eV (13% of their mean distance from the gas's level): 12 were lower by 0.2 to 1.3 eV, and 14 higher by 0.2 to 1.0. So the fastest rate at 250 °C moved over a hundredfold on 17 of 75 faces. Both searches share their potentials and their rules for sites, and can miss the same path.", "Outside the rates, energies are electronic ones, extrapolated to no smearing, with no zero-point, thermal or entropy terms and no spin–orbit coupling. They hold for this slab and coverage, and the slab's size wasn't varied for this case.", "These are calculated steps on ideal slabs, and no forecast of whether or where a film grows, even where the methods agree. A rule that we built on such steps called 22 of 50 published cases of selective deposition rightly (44%), where always saying “no selectivity” gets 25."], "on_the_full_layer": {"the_layer_alone": {"room_above_the_roomiest_site_Å": 3.4, "work_function_eV": 2.37, "dipole_e_Å": 0.15}, "binding": {"value": {"quantity": "adsorption energy of the whole precursor, which is negative where it binds", "eV": {"r²SCAN+rVV10": -4.62, "optB88-vdW": -3.9, "rev-vdW-DF2": -3.52}, "agreement": "The slab's 3 methods with dispersion agree on the sign, and span 1.10 eV, or 24% of r²SCAN+rVV10's value."}, "held_by": "bonding of its Cl to the face's Ti", "shortest_distances_Å": {"its Cl to the face's Ti": 2.5}, "height_of_its_Mo_above_the_undisturbed_layer's_highest_heavy_atom_Å": 1.2, "bader_charge_of_the_bound_molecule_e": -1.59}, "reactions": [{"sort": "scission of its Mo–Cl bond", "equation": "MoCl₅ → MoCl₄* + Cl*"}], "not_searched": ["No further reaction was searched, since in the learned potential the precursor reacts freely with the face itself."], "note_on_the_rates": "The bound precursor hardly leaves at these temperatures, so its metal is taken up however slowly it then reacts.", "rates": {"celsius": [250, 400, 550], "gas_pressure_Pa": 10, "log10_collisions_with_a_site_per_second": [4.1, 4.1, 4.0], "the_whole_molecule": {"vibrations": "estimated", "entropy_of_adsorption_J_per_mol_K_at_400_C_and_1_bar": -218, "desorption": {"log10_prefactor_per_second_at_400_C": 19.3, "arrhenius_activation_energy_eV_at_400_C": {"r²SCAN+rVV10": 4.53, "rev-vdW-DF2": 3.44, "optB88-vdW": 3.81}, "log10_rate_constant_per_second": {"r²SCAN+rVV10": [-24.4, -14.7, -8.5], "rev-vdW-DF2": [-13.8, -6.4, -1.8], "optB88-vdW": [-17.4, -9.2, -4.1], "spread": [10.6, 8.3, 6.7]}}, "log10_share_of_sites_taken_if_it_did_not_react": {"r²SCAN+rVV10": [0.0, 0.0, 0.0], "rev-vdW-DF2": [0.0, 0.0, 0.0], "optB88-vdW": [0.0, 0.0, 0.0], "spread": [0.0, 0.0, 0.0]}}, "reactions": [{"equation": "MoCl₅ → MoCl₄* + Cl*"}]}}, "on_the_layer_with_one_molecule_missing": {"the_layer_alone": {"room_above_the_roomiest_site_Å": 6.0, "work_function_eV": 2.55, "dipole_e_Å": -0.01}, "binding": {"value": {"quantity": "adsorption energy of the whole precursor, which is negative where it binds", "eV": {"r²SCAN+rVV10": -6.82, "optB88-vdW": -6.16, "rev-vdW-DF2": -5.91}, "agreement": "The slab's 3 methods with dispersion agree on the sign, and span 0.91 eV, or 13% of r²SCAN+rVV10's value."}, "held_by": "bonding of its Cl to the face's Ti and bonding of its Mo to the face's N", "shortest_distances_Å": {"its Cl to the face's Ti": 2.44}, "height_of_its_Mo_above_the_undisturbed_layer's_highest_heavy_atom_Å": -0.6, "bader_charge_of_the_bound_molecule_e": -1.58}, "reactions": [{"sort": "scission of its Mo–Cl bond", "equation": "MoCl₅ → MoCl₄* + Cl*", "outcome": "DFT converged a saddle, which in the learned potential leads from the whole precursor to the products. On the way in between the inhibitors, the potential found no hump that lay above both its own top of the reaction and a level 1.1 eV under the gas.", "values": [{"quantity": "energy of the saddle, from the layer and the gas apart", "eV": {"r²SCAN+rVV10": -5.95, "optB88-vdW": -5.41, "rev-vdW-DF2": -5.13}, "agreement": "The slab's 3 methods with dispersion agree on the sign, and span 0.82 eV, or 14% of r²SCAN+rVV10's value."}, {"quantity": "barrier, from the bound precursor to the saddle", "eV": {"r²SCAN+rVV10": 0.87, "optB88-vdW": 0.75, "rev-vdW-DF2": 0.78}, "agreement": "The slab's 3 methods with dispersion span 0.12 eV, or 14% of r²SCAN+rVV10's value."}, {"quantity": "that top less the same reaction's on the clean face, each from its own reactants apart, in its own cell and at its own best site, which needn't be the same one", "eV": {"r²SCAN+rVV10": -0.32, "optB88-vdW": -0.34, "rev-vdW-DF2": -0.3}, "agreement": "The slab's 3 methods with dispersion agree on the sign, and span 0.04 eV, or 13% of r²SCAN+rVV10's value."}, {"quantity": "reaction energy with all the products on the surface, from the layer and the gas apart", "eV": {"r²SCAN+rVV10": -7.03, "optB88-vdW": -6.47, "rev-vdW-DF2": -6.21}, "agreement": "The slab's 3 methods with dispersion agree on the sign, and span 0.82 eV, or 12% of r²SCAN+rVV10's value."}], "states": [{"state": "the reaction's top", "energy_eV": -5.95, "lengths_Å": {"Mo188–Cl192": 3.46, "Cl192–Ti123": 2.49}, "height_of_its_Mo_above_the_undisturbed_layer's_highest_heavy_atom_Å": -0.7, "bonded_neighbours_Å": {"Ti123": "N156 2.10, N103 2.11, N155 2.11, N158 2.15, N159 2.15, Cl192 2.49", "Mo188": "N146 2.22, Cl193 2.33, Cl189 2.42, Cl191 2.45, Cl190 2.47", "Cl192": "Ti123 2.49, Ti128 2.89"}, "bader_charges_e": {"Ti123": 1.92, "Mo188": 1.36, "Cl192": -0.69}, "moments_muB": {"cell": 0.87, "Ti123": -0.01, "Mo188": 1.29, "Cl192": 0.0}, "work_function_eV": 3.93, "dipole_e_Å": -1.4}, {"state": "the products on the surface", "energy_eV": -7.03, "lengths_Å": {"Mo188–Cl192": 5.22, "Cl192–Ti123": 2.35}, "height_of_its_Mo_above_the_undisturbed_layer's_highest_heavy_atom_Å": -0.9, "bonded_neighbours_Å": {"Ti123": "N155 2.11, N156 2.11, N158 2.13, N159 2.15, N103 2.19, Cl192 2.35", "Mo188": "N146 2.04, Cl193 2.41, Cl191 2.42, Cl190 2.42, Cl189 2.43", "Cl192": "Ti123 2.35"}, "bader_charges_e": {"Ti123": 1.96, "Mo188": 1.36, "Cl192": -0.69}, "moments_muB": {"cell": 1.03, "Ti123": 0.0, "Mo188": 1.15, "Cl192": 0.0}, "work_function_eV": 3.59, "dipole_e_Å": -1.05}], "positions_Å": {"the reaction's top": "N103 12.02 9.35 10.26; Ti123 12.03 9.35 12.38; Ti128 13.32 6.75 12.45; Ti133 12.02 2.62 12.36; Ti134 14.74 4.05 12.39; Ti140 10.66 5.36 12.43; N146 12.69 4.68 12.39; N155 10.02 10.01 12.38; N156 12.69 11.35 12.38; N158 11.31 7.34 12.24; N159 14.08 8.71 12.25; Mo188 12.64 5.00 14.58; Cl189 10.30 5.58 14.81; Cl190 14.96 4.20 14.82; Cl191 12.00 2.65 14.82; Cl192 12.52 8.45 14.64; Cl193 12.89 5.67 16.79"}}], "not_searched": ["No further reaction was searched, since in the learned potential the precursor reacts freely with the face itself."], "note_on_the_rates": "The bound precursor hardly leaves at these temperatures, so its metal is taken up however slowly it then reacts.", "rates": {"celsius": [250, 400, 550], "gas_pressure_Pa": 10, "log10_collisions_with_a_site_per_second": [4.1, 4.1, 4.0], "the_whole_molecule": {"vibrations": "estimated", "entropy_of_adsorption_J_per_mol_K_at_400_C_and_1_bar": -218, "desorption": {"log10_prefactor_per_second_at_400_C": 19.3, "arrhenius_activation_energy_eV_at_400_C": {"r²SCAN+rVV10": 6.74, "rev-vdW-DF2": 5.82, "optB88-vdW": 6.07}, "log10_rate_constant_per_second": {"r²SCAN+rVV10": [-45.6, -31.2, -22.0], "rev-vdW-DF2": [-36.9, -24.3, -16.4], "optB88-vdW": [-39.2, -26.2, -17.9], "spread": [8.7, 6.9, 5.6]}}, "log10_share_of_sites_taken_if_it_did_not_react": {"r²SCAN+rVV10": [0.0, 0.0, 0.0], "rev-vdW-DF2": [0.0, 0.0, 0.0], "optB88-vdW": [0.0, 0.0, 0.0], "spread": [0.0, 0.0, 0.0]}}, "reactions": [{"equation": "MoCl₅ → MoCl₄* + Cl*", "note": "By r²SCAN+rVV10 at 250 °C its product mostly falls back, so its rate rests on the assumed further step, and would be higher if that is quicker.", "vibrations": "from the clean face and estimated", "over_its_transition_state_from_the_bound_molecule": {"log10_prefactor_per_second_at_400_C": 13.2, "arrhenius_activation_energy_eV_at_400_C": {"r²SCAN+rVV10": 0.93, "rev-vdW-DF2": 0.84, "optB88-vdW": 0.81}, "log10_rate_constant_per_second": {"r²SCAN+rVV10": [4.3, 6.3, 7.5], "rev-vdW-DF2": [5.1, 6.9, 8.1], "optB88-vdW": [5.5, 7.2, 8.3], "spread": [1.2, 0.9, 0.8]}}, "log10_reverse_rate_constant_per_second": {"r²SCAN+rVV10": [2.3, 4.6, 6.1], "rev-vdW-DF2": [2.2, 4.5, 6.0], "optB88-vdW": [2.4, 4.7, 6.2], "spread": [0.2, 0.2, 0.2]}, "log10_rate_of_first_reaching_its_product_per_site_per_second": {"r²SCAN+rVV10": [3.9, 4.1, 4.0], "rev-vdW-DF2": [4.1, 4.1, 4.0], "optB88-vdW": [4.1, 4.1, 4.0], "spread": [0.2, 0.0, 0.0]}, "log10_rate_per_site_per_second": {"r²SCAN+rVV10": [2.0, 1.7, 1.5], "rev-vdW-DF2": [2.9, 2.4, 2.0], "optB88-vdW": [3.0, 2.5, 2.1], "spread": [1.0, 0.8, 0.6]}}]}}, "run_times": ["annealing of the layer with the learned potential PET-MAD and D3(BJ), 2 runs (187 to 214 atoms): 506 to 671 s each on 16 vCPUs (AMD EPYC).", "search for the precursor's poses on the layer with the learned potential PET-MAD and D3(BJ), 2 runs (193 to 220 atoms): 1,248 to 1,273 s each on 16 vCPUs (AMD EPYC).", "search for the precursor's reaction in the layer with the learned potential PET-MAD and D3(BJ), 2 runs (193 to 220 atoms): 2,488 to 2,897 s each on 16 vCPUs (AMD EPYC).", "r²SCAN+rVV10 relaxation of a molecule in the DFT code, with the learned potential PET-MAD choosing the steps (6 atoms): 102 s on 8 vCPUs (AMD EPYC).", "r²SCAN+rVV10 single point of a molecule in the DFT code, with a search for lower electronic states (6 atoms): 49 s on 8 vCPUs (AMD EPYC).", "r²SCAN+rVV10 relaxation, with the learned potential PET-MAD choosing the steps, 5 runs (193 to 220 atoms): 405 to 1,721 s each on 32 vCPUs (AMD EPYC).", "anneals by molecular dynamics, and relaxations with a learned potential, and not DFT, 4 runs (193 to 220 atoms): 115 to 155 s each on one shared H100.", "r²SCAN+rVV10 single point, with a search for lower electronic states, 6 runs (193 to 220 atoms): 342 to 675 s each on 32 vCPUs (AMD EPYC, Intel Xeon).", "r²SCAN+rVV10 relaxation, with the learned potential PET-MAD choosing the steps, 2 runs (187 to 214 atoms): 166 to 198 s each on 16 vCPUs (AMD EPYC, Intel Xeon).", "r²SCAN+rVV10 single point, with a search for lower electronic states, 2 runs (187 to 214 atoms): 758 to 1,405 s each on 16 vCPUs (AMD EPYC).", "r²SCAN+rVV10 search for a saddle in the DFT code, with the learned potential PET-MAD choosing the steps, 2 runs (193 to 220 atoms): 950 to 3,851 s each on 32 vCPUs (AMD EPYC, Intel Xeon).", "rev-vdW-DF2 single point, with a search for lower electronic states, 2 runs (187 to 214 atoms): 410 to 469 s each on 16 vCPUs (AMD EPYC).", "optB88-vdW single point, with a search for lower electronic states, 2 runs (187 to 214 atoms): 425 to 908 s each on 16 vCPUs (AMD EPYC).", "rev-vdW-DF2 single point of a molecule in the DFT code, with a search for lower electronic states (6 atoms): 35 s on 8 vCPUs (AMD EPYC).", "optB88-vdW single point of a molecule in the DFT code, with a search for lower electronic states (6 atoms): 52 s on 8 vCPUs (AMD EPYC).", "rev-vdW-DF2 single point, with a search for lower electronic states, 6 runs (193 to 220 atoms): 194 to 536 s each on 32 vCPUs (AMD EPYC, Intel Xeon).", "optB88-vdW single point, with a search for lower electronic states, 6 runs (193 to 220 atoms): 172 to 483 s each on 32 vCPUs (AMD EPYC, Intel Xeon)."]}